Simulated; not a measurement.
{"pair": "Mo–Cd", "atomic_numbers": [42, 48], "series": ["Short-range repulsion between Mo and another atom", "Short-range repulsion between Cd and another atom"], "about": "The energy of two neutral atoms as they're pushed together, over that of the separate atoms in the same method. It sets how an ion scatters and slows in plasma etching, sputtering and implantation. Each value is that of the lowest electronic state found with the nuclei at rest. A real collision can be too fast to stay in that state, and can eject electrons, and in a solid the neighbours change the last few eV.", "method": "All-electron calculations in PySCF, spin-unrestricted, with scalar relativity (spin-free X2C), Gaussian nuclei, density fitting and no spin–orbit coupling. The basis is Dyall's uncontracted all-electron triple-zeta one, to which we added even-tempered diffuse functions, and d and f functions in its gaps. It has no counterpoise correction. Of the functionals, r²SCAN is the main one, and only ωB97M-V has a term for dispersion.", "search": "At each distance r²SCAN searched the spins and the numbers of filled σ, π, δ and φ orbitals, in the like double-zeta basis, with real orbitals and the symmetry C2v. It moved one electron at a time, tried the neighbouring distances' configurations and orbitals, and tried opposite spins on the two atoms. The other methods ranked up to twelve of its configurations within 2 eV of its lowest, in that basis. Its own lowest few and each of theirs were then run in the triple-zeta basis, where each method gives its lowest. They all start from r²SCAN's orbitals, so they can miss a state that it puts higher or lacks, as where Hartree–Fock would part the two spins further, or slide into another of the same symmetry. No solution's stability was tested, so one may be a saddle point, and too high. For each free atom, up to eight within 2 eV were run in every method. A d-block atom was also run from every high-spin filling of its s and d orbitals, and of their hybrids. Under about 100 eV, Hartree–Fock then made a like search of its own for the pair, and gives the lower of its two results. MP2 and CCSD(T) weren't run on that search's states.", "correlated_methods": "CCSD(T) is unrestricted MP2 in the triple-zeta basis, plus the difference between CCSD(T) and MP2 in the double-zeta one, without its highest empty orbitals. For the pair it's the lowest over the configurations that are lowest in r²SCAN, ωB97M-V or MP2. A run with an amplitude over 0.6 has broken down, and isn't counted, for the pair or for an atom. CCSD(T) also needs the same Hartree–Fock determinant in both bases. So under 100 eV it isn't given where a jump in the difference between their MP2 correlation energies suggests otherwise, as at about 0.2% of points. MP2 and CCSD(T) correlate the outer 34 of the 90 electrons, and are given only at distances where a gap still lies between those and the rest. In MP2 tests of four heavy pairs that freeze shallow shells, that raised the repulsion by up to 4% at 20 to 110 eV, and by up to 16% at a few eV.", "formulas": "ZBL, Kr–C and Molière aren't calculations of this pair. They're the general screened Coulomb formulas that simulators of sputtering and implantation use, with the last two on Firsov's screening length, as in SDTrimSP's manual (Mutzke et al., report IPP 2019-02).", "numerical_checks": "A sample of 89 pairs was searched again, about twice as widely. Atoms with open d shells are the hardest to search, and there is one such atom in 39 of those pairs, and two in 14. Of the sample's 1845 distances, the second search was over 0.05 eV lower at 5 (at worst by 0.08 eV, for Mg–La at 2.2 Å, or 4% of its energy of 2.11 eV), and the first at 4 (at worst by 0.12 eV, for Br–Zr at 2 Å, or 7.1% of its energy of -1.67 eV). At 24 test geometries of 12 pairs, a much finer grid, exact integrals on the same density, and dropping fewer nearly dependent functions each moved r²SCAN's repulsion by at most 0.004 eV, and at most 0.7%.", "lab_check": "This sort of pair hasn't been checked against measurements, which we have only for pairs of noble gases. Pairs of noble gases missed our check against 26 curves of 14 pairs, which were fitted to the scattering of fast beams between 1954 and 1974, and mostly come from one review (Leonas, Sov. Phys. Usp. 15, 266 (1973)). At the middles of those curves, from 0.4 to 78 eV, r²SCAN's closest approach is off by a mean 5.4% (the mark was 5%, the signed mean is +3.7% and the worst 13%), CCSD(T)'s by 5.4% and the ZBL formula's by 9.7%. In its changes between pairs, of a mean 0.61 Å, r²SCAN is off by 21% (the mark was a third), with the right sign in 219 of the 222 over 0.1 Å.", "free_atoms_in_r²SCAN": {"Mo": {"spin": 6, "highest_filled_level_eV": -4.82}, "Cd": {"spin": 0, "highest_filled_level_eV": -5.84}}, "energies_eV": [{"distance_Å": 0.35, "r²SCAN": 8080.4, "LDA": 8056.3, "PBE0": 8076.1, "ωB97M-V": 8080.7, "Hartree–Fock": 8101.3, "ZBL": 8060.4, "Kr–C": 7594.2, "Molière": 8483.2}, {"distance_Å": 0.4, "r²SCAN": 5550.1, "LDA": 5530.5, "PBE0": 5545.9, "ωB97M-V": 5549.3, "Hartree–Fock": 5563.1, "MP2": 5556.4, "CCSD(T)": 5557.5, "ZBL": 5577.7, "Kr–C": 5230.8, "Molière": 6107.2}, {"distance_Å": 0.45, "r²SCAN": 3947.1, "LDA": 3931.4, "PBE0": 3944.1, "ωB97M-V": 3946.7, "Hartree–Fock": 3958.1, "MP2": 3952.1, "CCSD(T)": 3953.0, "ZBL": 3967.8, "Kr–C": 3698.0, "Molière": 4493.0}, {"distance_Å": 0.5, "r²SCAN": 2907.5, "LDA": 2894.7, "PBE0": 2905.2, "ωB97M-V": 2907.5, "Hartree–Fock": 2916.3, "MP2": 2911.4, "CCSD(T)": 2912.0, "ZBL": 2886.8, "Kr–C": 2671.5, "Molière": 3358.5}, {"distance_Å": 0.6, "r²SCAN": 1671.6, "LDA": 1661.6, "PBE0": 1670.0, "ωB97M-V": 1671.6, "Hartree–Fock": 1680.6, "MP2": 1674.1, "CCSD(T)": 1675.2, "ZBL": 1610.2, "Kr–C": 1468.4, "Molière": 1941.0}, {"distance_Å": 0.7, "r²SCAN": 982.5, "LDA": 974.7, "PBE0": 981.2, "ωB97M-V": 982.5, "Hartree–Fock": 989.4, "MP2": 984.1, "CCSD(T)": 985.2, "ZBL": 946.7, "Kr–C": 851.0, "Molière": 1157.3}, {"distance_Å": 0.8, "r²SCAN": 575.8, "LDA": 569.9, "PBE0": 574.8, "ωB97M-V": 575.7, "Hartree–Fock": 580.5, "MP2": 576.4, "CCSD(T)": 577.3, "ZBL": 578.7, "Kr–C": 512.6, "Molière": 705.1}, {"distance_Å": 0.9, "r²SCAN": 347.7, "LDA": 343.4, "PBE0": 347.0, "ωB97M-V": 347.6, "Hartree–Fock": 351.8, "MP2": 347.8, "CCSD(T)": 348.6, "ZBL": 364.8, "Kr–C": 317.7, "Molière": 436.6}, {"distance_Å": 1.0, "r²SCAN": 218.4, "LDA": 214.7, "PBE0": 217.8, "ωB97M-V": 218.1, "Hartree–Fock": 222.1, "MP2": 218.0, "CCSD(T)": 218.9, "ZBL": 235.9, "Kr–C": 201.1, "Molière": 273.7}, {"distance_Å": 1.1, "r²SCAN": 141.8, "LDA": 138.5, "PBE0": 141.3, "ωB97M-V": 141.4, "Hartree–Fock": 145.6, "MP2": 141.2, "CCSD(T)": 142.1, "ZBL": 156.0, "Kr–C": 129.3, "Molière": 173.4}, {"distance_Å": 1.2, "r²SCAN": 94.43, "LDA": 91.26, "PBE0": 94.05, "ωB97M-V": 93.94, "Hartree–Fock": 98.47, "MP2": 93.61, "CCSD(T)": 94.6, "ZBL": 105.2, "Kr–C": 84.19, "Molière": 110.7}, {"distance_Å": 1.3, "r²SCAN": 64.16, "LDA": 61.09, "PBE0": 63.86, "ωB97M-V": 63.64, "Hartree–Fock": 68.2, "MP2": 63.18, "CCSD(T)": 64.27, "ZBL": 72.26, "Kr–C": 55.33, "Molière": 71.2}, {"distance_Å": 1.4, "r²SCAN": 43.88, "LDA": 41.42, "PBE0": 43.93, "ωB97M-V": 43.9, "Hartree–Fock": 48.06, "MP2": 43.3, "CCSD(T)": 44.25, "ZBL": 50.44, "Kr–C": 36.64, "Molière": 46.06}, {"distance_Å": 1.5, "r²SCAN": 30.25, "LDA": 28.11, "PBE0": 30.46, "ωB97M-V": 30.49, "Hartree–Fock": 34.03, "MP2": 29.93, "CCSD(T)": 30.71, "ZBL": 35.75, "Kr–C": 24.42, "Molière": 29.95}, {"distance_Å": 1.6, "r²SCAN": 20.73, "LDA": 18.84, "PBE0": 20.98, "ωB97M-V": 21.07, "Hartree–Fock": 24.15, "MP2": 20.81, "CCSD(T)": 21.2, "ZBL": 25.68, "Kr–C": 16.35, "Molière": 19.56}, {"distance_Å": 1.8, "r²SCAN": 9.851, "LDA": 8.372, "PBE0": 10.06, "ωB97M-V": 10.12, "Hartree–Fock": 12.0, "MP2": 9.662, "CCSD(T)": 10.07, "ZBL": 13.73, "Kr–C": 7.429, "Molière": 8.44}, {"distance_Å": 2.0, "r²SCAN": 4.337, "LDA": 3.439, "PBE0": 4.524, "ωB97M-V": 4.647, "Hartree–Fock": 6.039, "MP2": 4.194, "CCSD(T)": 4.5, "ZBL": 7.636, "Kr–C": 3.42, "Molière": 3.687}, {"distance_Å": 2.2, "r²SCAN": 1.665, "LDA": 0.977, "PBE0": 1.82, "ωB97M-V": 1.922, "Hartree–Fock": 3.026, "MP2": 1.571, "CCSD(T)": 1.8, "ZBL": 4.378, "Kr–C": 1.591, "Molière": 1.627}, {"distance_Å": 2.4, "r²SCAN": 0.404, "LDA": -0.128, "PBE0": 0.529, "ωB97M-V": 0.613, "Hartree–Fock": 1.489, "MP2": 0.37, "CCSD(T)": 0.528, "ZBL": 2.569, "Kr–C": 0.746, "Molière": 0.724}, {"distance_Å": 2.6, "r²SCAN": -0.147, "LDA": -0.559, "PBE0": -0.045, "ωB97M-V": 0.025, "Hartree–Fock": 0.713, "MP2": -0.125, "CCSD(T)": -0.028, "ZBL": 1.534, "Kr–C": 0.353, "Molière": 0.324}, {"distance_Å": 2.8, "r²SCAN": -0.347, "LDA": -0.665, "PBE0": -0.263, "ωB97M-V": -0.201, "Hartree–Fock": 0.332, "MP2": -0.286, "CCSD(T)": -0.232, "ZBL": 0.928, "Kr–C": 0.168, "Molière": 0.146}], "closest_approach": {"about": "The turning point of a head-on collision with that energy in the centre-of-mass frame, by interpolating each method's energies.", "values": [{"energy_eV": 1, "distance_Å": {"r²SCAN": 2.286, "LDA": 2.197, "PBE0": 2.308, "ωB97M-V": 2.323, "Hartree–Fock": 2.509, "MP2": 2.275, "CCSD(T)": 2.306, "ZBL": 2.77, "Kr–C": 2.322, "Molière": 2.32}, "formulas'_errors_in_%_of_r²SCAN's_distance": {"ZBL": 21.2, "Kr–C": 1.6, "Molière": 1.5}, "of_the_methods_but_Hartree–Fock": {"spread_in_%_of_r²SCAN's_distance": 5.5, "against_ZBL": "all stop the atoms closer together"}}, {"energy_eV": 3, "distance_Å": {"r²SCAN": 2.082, "LDA": 2.027, "PBE0": 2.095, "ωB97M-V": 2.103, "Hartree–Fock": 2.202, "MP2": 2.073, "CCSD(T)": 2.093, "ZBL": 2.341, "Kr–C": 2.034, "Molière": 2.05}, "formulas'_errors_in_%_of_r²SCAN's_distance": {"ZBL": 12.4, "Kr–C": -2.3, "Molière": -1.5}, "of_the_methods_but_Hartree–Fock": {"spread_in_%_of_r²SCAN's_distance": 3.7, "against_ZBL": "all stop the atoms closer together"}}, {"energy_eV": 10, "distance_Å": {"r²SCAN": 1.796, "LDA": 1.757, "PBE0": 1.802, "ωB97M-V": 1.803, "Hartree–Fock": 1.853, "MP2": 1.791, "CCSD(T)": 1.802, "ZBL": 1.907, "Kr–C": 1.724, "Molière": 1.759}, "formulas'_errors_in_%_of_r²SCAN's_distance": {"ZBL": 6.2, "Kr–C": -4.0, "Molière": -2.0}, "of_the_methods_but_Hartree–Fock": {"spread_in_%_of_r²SCAN's_distance": 2.6, "against_ZBL": "all stop the atoms closer together"}}, {"energy_eV": 30, "distance_Å": {"r²SCAN": 1.502, "LDA": 1.483, "PBE0": 1.504, "ωB97M-V": 1.504, "Hartree–Fock": 1.537, "MP2": 1.499, "CCSD(T)": 1.506, "ZBL": 1.552, "Kr–C": 1.449, "Molière": 1.5}, "formulas'_errors_in_%_of_r²SCAN's_distance": {"ZBL": 3.3, "Kr–C": -3.5, "Molière": -0.2}, "of_the_methods_but_Hartree–Fock": {"spread_in_%_of_r²SCAN's_distance": 1.5, "against_ZBL": "all stop the atoms closer together"}}, {"energy_eV": 100, "distance_Å": {"r²SCAN": 1.186, "LDA": 1.178, "PBE0": 1.185, "ωB97M-V": 1.184, "Hartree–Fock": 1.196, "MP2": 1.184, "CCSD(T)": 1.186, "ZBL": 1.213, "Kr–C": 1.16, "Molière": 1.223}, "formulas'_errors_in_%_of_r²SCAN's_distance": {"ZBL": 2.3, "Kr–C": -2.2, "Molière": 3.2}, "of_the_methods_but_Hartree–Fock": {"spread_in_%_of_r²SCAN's_distance": 0.7, "against_ZBL": "all stop the atoms closer together"}}, {"energy_eV": 300, "distance_Å": {"r²SCAN": 0.931, "LDA": 0.928, "PBE0": 0.93, "ωB97M-V": 0.931, "Hartree–Fock": 0.934, "MP2": 0.931, "CCSD(T)": 0.931, "ZBL": 0.944, "Kr–C": 0.912, "Molière": 0.98}, "formulas'_errors_in_%_of_r²SCAN's_distance": {"ZBL": 1.4, "Kr–C": -2.0, "Molière": 5.3}, "of_the_methods_but_Hartree–Fock": {"spread_in_%_of_r²SCAN's_distance": 0.4, "against_ZBL": "all stop the atoms closer together"}}, {"energy_eV": 1000, "distance_Å": {"r²SCAN": 0.697, "LDA": 0.695, "PBE0": 0.696, "ωB97M-V": 0.697, "Hartree–Fock": 0.698, "MP2": 0.697, "CCSD(T)": 0.697, "ZBL": 0.689, "Kr–C": 0.67, "Molière": 0.729}, "formulas'_errors_in_%_of_r²SCAN's_distance": {"ZBL": -1.1, "Kr–C": -3.9, "Molière": 4.7}, "of_the_methods_but_Hartree–Fock": {"spread_in_%_of_r²SCAN's_distance": 0.3, "against_ZBL": "all stop the atoms farther apart"}}, {"energy_eV": 3000, "distance_Å": {"r²SCAN": 0.4947, "LDA": 0.494, "PBE0": 0.4946, "ωB97M-V": 0.4947, "Hartree–Fock": 0.4952, "MP2": 0.4949, "CCSD(T)": 0.495, "ZBL": 0.4938, "Kr–C": 0.4818, "Molière": 0.52}, "formulas'_errors_in_%_of_r²SCAN's_distance": {"ZBL": -0.2, "Kr–C": -2.6, "Molière": 5.1}, "of_the_methods_but_Hartree–Fock": {"spread_in_%_of_r²SCAN's_distance": 0.2, "against_ZBL": "all stop the atoms farther apart"}}]}, "momentum_transfer_cross_section": {"about": "The classical scattering integral of 1 − cos θ over the impact area, at that energy in the centre-of-mass frame, by our own quadrature. A calculated curve counts only where it's positive, so the pair's attraction is left out. The nuclear stopping is the energy that the moving atom loses to one at rest, integrated over the impact area, and so is that area times half its loss in a head-on collision. It's for the elements' mean masses, and leaves out electronic stopping.", "values": [{"energy_eV": 100, "area_Å²": {"r²SCAN": 5.13, "LDA": 5.04, "PBE0": 5.12, "ωB97M-V": 5.12, "Hartree–Fock": 5.26, "MP2": 5.11, "CCSD(T)": 5.14, "ZBL": 5.36, "Kr–C": 4.84, "Molière": 5.31}, "formulas'_errors_in_%_of_r²SCAN's_area": {"ZBL": 4.4, "Kr–C": -5.7, "Molière": 3.4}, "nuclear_stopping": {"Mo on Cd": {"energy_in_the_laboratory_eV": 185, "eV_Å²": {"r²SCAN": 473.0, "ZBL": 493.0}}, "Cd on Mo": {"energy_in_the_laboratory_eV": 217, "eV_Å²": {"r²SCAN": 554.0, "ZBL": 578.0}}}}, {"energy_eV": 300, "area_Å²": {"r²SCAN": 3.2, "LDA": 3.18, "PBE0": 3.2, "ωB97M-V": 3.2, "Hartree–Fock": 3.23, "MP2": 3.2, "CCSD(T)": 3.2, "ZBL": 3.31, "Kr–C": 3.08, "Molière": 3.51}, "formulas'_errors_in_%_of_r²SCAN's_area": {"ZBL": 3.5, "Kr–C": -3.8, "Molière": 9.5}, "nuclear_stopping": {"Mo on Cd": {"energy_in_the_laboratory_eV": 556, "eV_Å²": {"r²SCAN": 885.0, "ZBL": 915.0}}, "Cd on Mo": {"energy_in_the_laboratory_eV": 651, "eV_Å²": {"r²SCAN": 1040.0, "ZBL": 1070.0}}}}, {"energy_eV": 1000, "area_Å²": {"r²SCAN": 1.83, "LDA": 1.82, "PBE0": 1.83, "ωB97M-V": 1.83, "Hartree–Fock": 1.83, "MP2": 1.83, "CCSD(T)": 1.83, "ZBL": 1.83, "Kr–C": 1.72, "Molière": 2.03}, "formulas'_errors_in_%_of_r²SCAN's_area": {"ZBL": -0.2, "Kr–C": -5.9, "Molière": 10.9}, "nuclear_stopping": {"Mo on Cd": {"energy_in_the_laboratory_eV": 1854, "eV_Å²": {"r²SCAN": 1690.0, "ZBL": 1680.0}}, "Cd on Mo": {"energy_in_the_laboratory_eV": 2172, "eV_Å²": {"r²SCAN": 1970.0, "ZBL": 1970.0}}}}, {"energy_eV": 3000, "area_Å²": {"r²SCAN": 0.995, "LDA": 0.992, "PBE0": 0.994, "ωB97M-V": 0.995, "Hartree–Fock": 0.997, "MP2": 0.996, "CCSD(T)": 0.996, "ZBL": 0.976, "Kr–C": 0.927, "Molière": 1.1}, "formulas'_errors_in_%_of_r²SCAN's_area": {"ZBL": -1.9, "Kr–C": -6.8, "Molière": 10.2}, "nuclear_stopping": {"Mo on Cd": {"energy_in_the_laboratory_eV": 5561, "eV_Å²": {"r²SCAN": 2750.0, "ZBL": 2700.0}}, "Cd on Mo": {"energy_in_the_laboratory_eV": 6515, "eV_Å²": {"r²SCAN": 3220.0, "ZBL": 3160.0}}}}]}, "electronic_states": {"about": "In r²SCAN. The screening is the energy as a share of the bare nuclei's repulsion. The spin is the excess of electrons with one spin over those with the other, or 2S. Where S² is well over S(S + 1), the determinant mixes several spin states, and its spin needn't be the true ground state's. Other methods' spins are given where their lowest configuration's differs. A dipole is positive if the second atom's end is. The next configuration's energy is over the lowest's, and is given only where one that was run lies within 1 eV. It has to differ in its numbers of σ, π, δ or φ electrons, or of doubly filled orbitals.", "values": [{"distance_Å": 0.35, "screening": 0.0974, "electrons": "34 σ, 38 π, 14 δ, 4 φ", "spin": 4, "S²": 6.02, "highest_filled_level_eV": -4.75, "dipole_D": -5.58, "starts_tried": 19}, {"distance_Å": 0.4, "screening": 0.0765, "electrons": "36 σ, 37 π, 13 δ, 4 φ", "spin": 2, "S²": 2.06, "highest_filled_level_eV": -4.13, "dipole_D": -1.52, "next_configuration_eV": 0.71, "starts_tried": 27}, {"distance_Å": 0.45, "screening": 0.0612, "electrons": "36 σ, 37 π, 14 δ, 3 φ", "spin": 4, "S²": 6.04, "highest_filled_level_eV": -4.11, "dipole_D": -2.1, "next_configuration_eV": 0.57, "starts_tried": 24}, {"distance_Å": 0.5, "screening": 0.0501, "electrons": "36 σ, 38 π, 14 δ, 2 φ", "spin": 6, "S²": 12.03, "highest_filled_level_eV": -5.03, "dipole_D": -3.39, "starts_tried": 31}, {"distance_Å": 0.6, "screening": 0.0345, "electrons": "36 σ, 38 π, 16 δ", "spin": 2, "S²": 2.04, "highest_filled_level_eV": -4.17, "dipole_D": -4.41, "next_configuration_eV": 0.77, "starts_tried": 21}, {"distance_Å": 0.7, "screening": 0.0237, "electrons": "36 σ, 38 π, 16 δ", "spin": 2, "S²": 2.03, "highest_filled_level_eV": -3.31, "dipole_D": -3.84, "spin_in_other_methods": {"Hartree–Fock": 4}, "next_configuration_eV": 0.31, "starts_tried": 26}, {"distance_Å": 0.8, "screening": 0.0159, "electrons": "36 σ, 38 π, 16 δ", "spin": 2, "S²": 2.03, "highest_filled_level_eV": -3.16, "dipole_D": -3.52, "spin_in_other_methods": {"Hartree–Fock": 4}, "next_configuration_eV": 0.37, "starts_tried": 21}, {"distance_Å": 0.9, "screening": 0.0108, "electrons": "36 σ, 38 π, 16 δ", "spin": 2, "S²": 2.03, "highest_filled_level_eV": -3.57, "dipole_D": -3.91, "spin_in_other_methods": {"Hartree–Fock": 4}, "next_configuration_eV": 0.67, "starts_tried": 17}, {"distance_Å": 1.0, "screening": 0.00752, "electrons": "36 σ, 38 π, 16 δ", "spin": 2, "S²": 2.02, "highest_filled_level_eV": -3.98, "dipole_D": -4.39, "next_configuration_eV": 0.87, "starts_tried": 17}, {"distance_Å": 1.1, "screening": 0.00537, "electrons": "36 σ, 38 π, 16 δ", "spin": 2, "S²": 2.02, "highest_filled_level_eV": -4.19, "dipole_D": -4.76, "next_configuration_eV": 0.83, "starts_tried": 17}, {"distance_Å": 1.2, "screening": 0.0039, "electrons": "36 σ, 38 π, 16 δ", "spin": 2, "S²": 2.01, "highest_filled_level_eV": -4.09, "dipole_D": -4.84, "next_configuration_eV": 0.54, "starts_tried": 18}, {"distance_Å": 1.3, "screening": 0.00287, "electrons": "36 σ, 38 π, 16 δ", "spin": 2, "S²": 2.01, "highest_filled_level_eV": -3.67, "dipole_D": -4.45, "spin_in_other_methods": {"Hartree–Fock": 4}, "next_configuration_eV": 0.03, "starts_tried": 26}, {"distance_Å": 1.4, "screening": 0.00212, "electrons": "37 σ, 38 π, 15 δ", "spin": 4, "S²": 6.01, "highest_filled_level_eV": -4.19, "dipole_D": -1.2, "spin_in_other_methods": {"ωB97M-V": 2, "MP2": 2}, "next_configuration_eV": 0.31, "starts_tried": 26}, {"distance_Å": 1.5, "screening": 0.00156, "electrons": "37 σ, 39 π, 14 δ", "spin": 4, "S²": 6.16, "highest_filled_level_eV": -3.87, "dipole_D": -2.38, "spin_in_other_methods": {"ωB97M-V": 2, "Hartree–Fock": 6, "MP2": 2, "CCSD(T)": 2}, "next_configuration_eV": 0.13, "starts_tried": 22}, {"distance_Å": 1.6, "screening": 0.00114, "electrons": "37 σ, 39 π, 14 δ", "spin": 4, "S²": 6.14, "highest_filled_level_eV": -3.67, "dipole_D": -2.33, "spin_in_other_methods": {"Hartree–Fock": 6}, "next_configuration_eV": 0.55, "starts_tried": 16}, {"distance_Å": 1.8, "screening": 0.000611, "electrons": "38 σ, 38 π, 14 δ", "spin": 6, "S²": 12.01, "highest_filled_level_eV": -3.65, "dipole_D": -0.11, "spin_in_other_methods": {"LDA": 4, "ωB97M-V": 4}, "next_configuration_eV": 0.01, "starts_tried": 19}, {"distance_Å": 2.0, "screening": 0.000299, "electrons": "38 σ, 38 π, 14 δ", "spin": 6, "S²": 12.01, "highest_filled_level_eV": -3.83, "dipole_D": -0.3, "next_configuration_eV": 0.48, "starts_tried": 17}, {"distance_Å": 2.2, "screening": 0.000126, "electrons": "38 σ, 38 π, 14 δ", "spin": 6, "S²": 12.01, "highest_filled_level_eV": -3.97, "dipole_D": -0.37, "next_configuration_eV": 0.88, "starts_tried": 17}, {"distance_Å": 2.4, "screening": 3.34e-05, "electrons": "38 σ, 38 π, 14 δ", "spin": 6, "S²": 12.02, "highest_filled_level_eV": -4.08, "dipole_D": -0.37, "starts_tried": 17}, {"distance_Å": 2.6, "screening": -1.32e-05, "electrons": "38 σ, 38 π, 14 δ", "spin": 6, "S²": 12.02, "highest_filled_level_eV": -4.18, "dipole_D": -0.32, "starts_tried": 17}, {"distance_Å": 2.8, "screening": -3.34e-05, "electrons": "38 σ, 38 π, 14 δ", "spin": 6, "S²": 12.02, "highest_filled_level_eV": -4.28, "dipole_D": -0.24, "starts_tried": 18}]}, "convergence_with_the_basis": [{"distance_Å": 0.5, "r²SCAN_eV": {"double_zeta": 2929.4, "triple_zeta": 2907.5, "quadruple_zeta": 2896.1}, "triple_over_quadruple_in_%": 0.4}, {"distance_Å": 0.9, "r²SCAN_eV": {"double_zeta": 351.3, "triple_zeta": 347.7, "quadruple_zeta": 346.0}, "triple_over_quadruple_in_%": 0.5}, {"distance_Å": 1.5, "r²SCAN_eV": {"double_zeta": 30.74, "triple_zeta": 30.25, "quadruple_zeta": 30.11}, "triple_over_quadruple_in_%": 0.4}, {"distance_Å": 2.0, "r²SCAN_eV": {"double_zeta": 4.414, "triple_zeta": 4.337, "quadruple_zeta": 4.327}, "triple_over_quadruple_in_%": 0.2}], "against_VASP": {"about": "How close VASP's PAW files can come. These are other runs than those above: r²SCAN without spin and with Fermi smearing of 0.3 eV, for the pair and its atoms, so that both codes treat spin and occupations alike. The values are free energies. VASP had its PBE-made files, a cubic box of 11 Å and the stated cutoff. Its error is against PySCF with all electrons, and includes those of its frozen cores, its overlapping spheres, its cutoff and its box, and that of PySCF's basis. The box's reached 3.5% in tests with Cs, at 3 eV. VASP's error is given as a percentage only where the all-electron repulsion is over 3 eV. A null is a run that didn't converge or finish, as VASP's may not where its spheres overlap far.", "values": [{"distance_Å": 1.0, "all_electrons_eV": 214.7, "VASP_eV": {"Mo and Cd at 400 eV": 120.8, "Mo_pv and Cd at 400 eV": 186.5, "Mo_sv_GW and Cd_sv_GW at 900 eV": 242.8}, "error_in_%": {"Mo and Cd at 400 eV": -43.7, "Mo_pv and Cd at 400 eV": -13.1, "Mo_sv_GW and Cd_sv_GW at 900 eV": 13.1}}, {"distance_Å": 1.1, "all_electrons_eV": 138.0, "VASP_eV": {"Mo and Cd at 400 eV": 80.72, "Mo_pv and Cd at 400 eV": 123.2, "Mo_sv_GW and Cd_sv_GW at 900 eV": 150.0}, "error_in_%": {"Mo and Cd at 400 eV": -41.5, "Mo_pv and Cd at 400 eV": -10.7, "Mo_sv_GW and Cd_sv_GW at 900 eV": 8.7}}, {"distance_Å": 1.2, "all_electrons_eV": 90.56, "VASP_eV": {"Mo and Cd at 400 eV": 55.4, "Mo_pv and Cd at 400 eV": 81.93, "Mo_sv_GW and Cd_sv_GW at 900 eV": 95.46}, "error_in_%": {"Mo and Cd at 400 eV": -38.8, "Mo_pv and Cd at 400 eV": -9.5, "Mo_sv_GW and Cd_sv_GW at 900 eV": 5.4}}, {"distance_Å": 1.3, "all_electrons_eV": 60.09, "VASP_eV": {"Mo and Cd at 400 eV": 39.69, "Mo_pv and Cd at 400 eV": 54.86, "Mo_sv_GW and Cd_sv_GW at 900 eV": 62.11}, "error_in_%": {"Mo and Cd at 400 eV": -34.0, "Mo_pv and Cd at 400 eV": -8.7, "Mo_sv_GW and Cd_sv_GW at 900 eV": 3.4}}, {"distance_Å": 1.4, "all_electrons_eV": 40.04, "VASP_eV": {"Mo and Cd at 400 eV": 29.22, "Mo_pv and Cd at 400 eV": 37.14, "Mo_sv_GW and Cd_sv_GW at 900 eV": 40.83}, "error_in_%": {"Mo and Cd at 400 eV": -27.0, "Mo_pv and Cd at 400 eV": -7.2, "Mo_sv_GW and Cd_sv_GW at 900 eV": 2.0}}, {"distance_Å": 1.5, "all_electrons_eV": 26.63, "VASP_eV": {"Mo and Cd at 400 eV": 21.13, "Mo_pv and Cd at 400 eV": 25.37, "Mo_sv_GW and Cd_sv_GW at 900 eV": 26.91}, "error_in_%": {"Mo and Cd at 400 eV": -20.6, "Mo_pv and Cd at 400 eV": -4.7, "Mo_sv_GW and Cd_sv_GW at 900 eV": 1.1}}, {"distance_Å": 1.6, "all_electrons_eV": 17.57, "VASP_eV": {"Mo and Cd at 400 eV": 14.83, "Mo_pv and Cd at 400 eV": 17.31, "Mo_sv_GW and Cd_sv_GW at 900 eV": 17.67}, "error_in_%": {"Mo and Cd at 400 eV": -15.6, "Mo_pv and Cd at 400 eV": -1.5, "Mo_sv_GW and Cd_sv_GW at 900 eV": 0.6}}, {"distance_Å": 1.8, "all_electrons_eV": 7.19, "VASP_eV": {"Mo and Cd at 400 eV": 6.654, "Mo_pv and Cd at 400 eV": 7.533, "Mo_sv_GW and Cd_sv_GW at 900 eV": 7.214}, "error_in_%": {"Mo and Cd at 400 eV": -7.5, "Mo_pv and Cd at 400 eV": 4.8, "Mo_sv_GW and Cd_sv_GW at 900 eV": 0.3}}, {"distance_Å": 2.0, "all_electrons_eV": 2.344, "VASP_eV": {"Mo and Cd at 400 eV": 2.34, "Mo_pv and Cd at 400 eV": 2.572, "Mo_sv_GW and Cd_sv_GW at 900 eV": 2.353}}, {"distance_Å": 2.2, "all_electrons_eV": 0.164, "VASP_eV": {"Mo and Cd at 400 eV": 0.222, "Mo_pv and Cd at 400 eV": 0.267, "Mo_sv_GW and Cd_sv_GW at 900 eV": 0.172}}, {"distance_Å": 2.4, "all_electrons_eV": -0.716, "VASP_eV": {"Mo and Cd at 400 eV": -0.675, "Mo_pv and Cd at 400 eV": -0.663, "Mo_sv_GW and Cd_sv_GW at 900 eV": -0.705}}]}, "run_times": ["a free atom's levels in PySCF, in r²SCAN and then Hartree–Fock, to choose its frozen core, 2 runs (1 atoms): 3 to 10 s each on 16 vCPUs (AMD EPYC).", "all-electron runs of a free atom in PySCF: a search of its configurations in r²SCAN, and then LDA, PBE0, ωB97M-V, Hartree–Fock, MP2 and CCSD(T), 2 runs (1 atoms): 22 to 209 s each on 16 vCPUs (AMD EPYC).", "all-electron runs of the pair at each distance in PySCF: a search of its configurations in r²SCAN, and then LDA, PBE0, ωB97M-V, Hartree–Fock, MP2 and CCSD(T) (2 atoms): 7,480 s on 32 vCPUs (AMD EPYC).", "a search of the pair's configurations, in all-electron Hartree–Fock in PySCF (2 atoms): 3,729 s on 16 vCPUs (Intel Xeon).", "all-electron runs of a free atom in PySCF, from each high-spin filling of its s and d orbitals: r²SCAN, LDA, PBE0, ωB97M-V, Hartree–Fock, MP2 and CCSD(T) (1 atoms): 227 s on 16 vCPUs (AMD EPYC).", "all-electron r²SCAN single points without spin in PySCF, of the pair and its atoms (2 atoms): 234 s on 16 vCPUs (AMD EPYC)."]}